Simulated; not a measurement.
{"formula": "TiSnO4", "space_group": "I4_1md", "property": "core-level binding energy in X-ray photoemission", "of": {"line": "Ti 2p3/2"}, "method": {"name": "HSE06 without the valence electrons' spin–orbit coupling, with a core electron taken out of one atom in a supercell of 48 atoms, and the valence electrons relaxed (ΔSCF)", "program": "dft", "known_error": "In our tests without moments, this calculation in HSE06 missed 25 measured lines of B to Ti by 0.45 eV on average, mostly on the low side."}, "notes": ["The hole leaves the supercell charged. The DFT code adds 0.48 eV for its periodic images, with the electrons' permittivity of 5.1 to 5.8 that it gives in r²SCAN.", "Counted from the valence band's top, an energy tells as much of that top as of the atom's charge, and a spectrum that is counted from the Fermi level would lie higher.", "The energies are the calculation's own, with no measured line to set their scale. In the supercell, the DFT code's search for a lower state of the electrons was off. Satellites, vibrations and surfaces are left out.", "The remaining notes are on the crystal's structure and ground state.", "The gap in r²SCAN is typically 20 to 30% too narrow, by our tests."], "structure": {"cell": {"a": 6.618, "c": 6.177}, "sites": [["Ti", "4a", 0, 0, 0], ["Sn", "4a", 0, 0, 0.4978], ["O", "8b", 0, 0.1932, 0.7589], ["O", "8b", 0, 0.1965, 0.2363]], "relaxed_in": "r²SCAN", "starting_structure": "a calculated one from the Alexandria database"}, "values": {"binding_energy_from_the_valence_band_top_eV": 455.93, "counted_from": "the valence band's top"}, "ground_state": {"method": "r²SCAN", "program": "dft", "energy_above_hull_meV_per_atom": 49, "magnetic_order": "none"}, "notes_on_the_results": {"notes": ["The same calculation in plain r²SCAN gives 458.66 eV. Part of that difference is the core's own, and alike in all of the element's crystals.", "The remaining notes are on the crystal's structure and ground state.", "Another structure of this formula, one from the Materials Project in space group Cmmm, lies 24 meV per atom below the crystal."]}, "run_times": {"this_property": ["HSE06 single point (12 atoms, 32 k-points): 15 s on 16 vCPUs (AMD EPYC).", "r²SCAN DFPT permittivity and Born charges with their ground state (12 atoms, 5×5×5 k-mesh, further k-points of its own for the field's response): 10 s on 16 vCPUs (AMD EPYC).", "pydefect, image-charge correction: 3 s on 4 vCPUs (AMD EPYC).", "HSE06 ΔSCF core-level binding energy from a ground state and a spin-polarised core-hole run (48 atoms, 2×2×2 k-mesh): 13 min on 16 vCPUs (AMD EPYC).", "r²SCAN single point (12 atoms, 32 k-points): 8 s on 4 vCPUs (AMD EPYC).", "r²SCAN ΔSCF core-level binding energy from a ground state and a spin-polarised core-hole run (48 atoms, 2×2×2 k-mesh): 33 s on 16 vCPUs (AMD EPYC).", "Together these used 3.7 vCPU-hours."]}}